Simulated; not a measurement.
{"formula": "PbTeO3", "space_group": "P4_1", "property": "Seebeck coefficient against doping and temperature", "of": {"carriers": "electrons"}, "method": {"name": "Boltzmann equation at a constant relaxation time, on r²SCAN's bands with spin–orbit coupling", "program": "The DFT code and BoltzTraP2 26.3.1", "known_error": "In our only tests with gaps over 1 eV in r²SCAN, on three oxides and TiCoSb, whose gaps reach 2.2 eV, it fell short of all 14 measured coefficients, typically by a third. Our checks add no k-points between the lines that a note describes, so a value can occasionally be off by several times what they show, above all where many bands cross near an edge, as in a supercell."}, "notes": ["Each mass is that of one parabolic band with as many electrons and the same conductivity or Seebeck coefficient.", "The values without an axis are for grains of all orientations side by side.", "While one sign of carrier conducts, the coefficient depends on how the relaxation time changes with energy, and not on its length. The second set of values has scattering in proportion to the density of states, which in doped crystals missed measurements by more, nearly always falling short, and sometimes had the wrong sign.", "The highest power factor is sought among the dopings of 10¹⁷ to 10²¹ per cm³ that give the coefficient the carriers' own sign, and leave the Fermi level within 0.5 eV of the gap.", "Doping only moves the Fermi level in the static crystal's bands, which is crude at 10²¹ per cm³. Phonon drag and polarons are left out, and whether the crystal can be so doped or so heated isn't calculated.", "The remaining notes are on the crystal's structure and ground state.", "The gap in r²SCAN is typically 20 to 30% too narrow, by our tests.", "With spin–orbit coupling a gap in r²SCAN is usually too narrow, so it needn't be nearer the real one than the gap without."], "structure": {"cell": {"a": 5.363, "c": 11.998}, "sites": [["Pb", "4a", 0.2442, 0.2441, 0], ["Te", "4a", 0.2497, 0.2562, 0.4913], ["O", "4a", 0.018, 0.6143, 0.3387], ["O", "4a", 0.0634, 0.8801, 0.9521], ["O", "4a", 0.1215, 0.4773, 0.5976]], "relaxed_in": "r²SCAN", "starting_structure": "a calculated one from the Materials Project"}, "values": {"net_doping_per_cm3": [1e+18, 1e+19, 1e+20, 1e+21], "seebeck_coefficient_microvolt_per_K": {"300 K": [-578, -382, -202, -63], "600 K": [-680, -482, -288, -112], "900 K": [-728, -530, -333, -146]}, "seebeck_coefficient_with_scattering_by_density_of_states_microvolt_per_K": {"300 K": [-500, -304, -134, -32], "600 K": [-610, -413, -224, -66], "900 K": [-667, -469, -274, -99]}, "seebeck_coefficient_by_axis_microvolt_per_K": {"a": {"300 K": [-585, -389, -207, -63], "600 K": [-683, -485, -290, -112], "900 K": [-730, -532, -334, -146]}, "c": {"300 K": [-548, -351, -174, -69], "600 K": [-663, -465, -274, -115], "900 K": [-721, -523, -327, -145]}}, "conductivity_over_relaxation_time_1e18_per_ohm_m_s": {"300 K": [0.02, 0.2, 2.0, 21], "600 K": [0.02, 0.2, 2.0, 19], "900 K": [0.019, 0.19, 1.9, 17]}, "conductivity_over_relaxation_time_by_axis_1e18_per_ohm_m_s": {"a": {"300 K": [0.024, 0.25, 2.5, 27], "600 K": [0.026, 0.26, 2.6, 25], "900 K": [0.024, 0.24, 2.4, 22]}, "c": {"300 K": [0.011, 0.1, 0.96, 7.8], "600 K": [0.0087, 0.086, 0.84, 7.5], "900 K": [0.0077, 0.077, 0.76, 6.9]}}, "fermi_level_above_the_conduction_band_bottom_eV": {"300 K": [-0.1, -0.04, 0.03, 0.18], "600 K": [-0.27, -0.15, -0.02, 0.16], "900 K": [-0.46, -0.28, -0.1, 0.13]}, "conductivity_mass_in_electron_masses": {"300 K": [1.4, 1.4, 1.4, 1.4], "600 K": [1.4, 1.4, 1.4, 1.5], "900 K": [1.5, 1.5, 1.5, 1.6]}, "seebeck_mass_in_electron_masses": {"300 K": [1.9, 2.0, 2.1, 2.2], "600 K": [2.1, 2.1, 2.1, 2.1], "900 K": [2.1, 2.1, 2.1, 2.0]}, "highest_power_factor_over_relaxation_time_1e10_W_per_m_K2_s": {"300 K": 10, "600 K": 26, "900 K": 37}, "doping_at_that_power_factor_per_cm3": {"300 K": 3e+20, "600 K": 6e+20, "900 K": 8e+20}, "seebeck_coefficient_at_that_power_factor_microvolt_per_K": {"300 K": -122, "600 K": -149, "900 K": -167}, "gap_of_these_bands_eV": 2.99}, "ground_state": {"method": "r²SCAN", "program": "dft", "energy_above_hull_meV_per_atom": 0, "magnetic_order": "none"}, "notes_on_the_results": {"notes": ["The bands have a gap of 2.99 eV, against a gap of 3.18 eV without spin–orbit coupling.", "Within 0.3 eV of their bottom, the conduction bands have minima at a point near k = (0.46, 0.47, 0) (one valley, in one spin–orbit branch). Here k is in the reciprocal axes of the conventional cell. Valleys with a barrier of under 15 meV between them count as one. Where the coupling parts the spins, a valley that is named for a point may lie beside it. Where two bands cross, the interpolation can make the crossing look like a valley.", "The sums count the calculated bands' states within 1.2 eV of the band edges, with BoltzTraP2's limit on the Fermi function's argument (fd._FD_XMAX) set to 60. For the second set, our script finds the mean squared velocity at each energy in bins of 0.005 meV, on up to eight randomly shifted k-meshes.", "BoltzTraP2 interpolated the bands from 1,080 k-points that symmetry leaves distinct, and misses further points near the edges by about 1 meV. The crystal's lattice planes lie up to 12.0 Å apart, so each k-point near a band edge was put on a line of 16 across the zone, at right angles to those planes. As a check, the sums were repeated with lines of half as many, and with a Fourier series that is smoother from one line to the next, each time with other random shifts. That changes the given tables of Seebeck coefficients and conductivities by 2% or less, with a coefficient's size taken as at least 86 μV/K and at most 500."]}, "run_times": {"this_property": ["r²SCAN+SOC single point with band energies, 7 runs (20 atoms, 36 k-points): from 32 s (bands at 28 k-points) to 7.5 min (bands at 196 k-points) on 16 vCPUs, summing to 31 min.", "BoltzTraP2, band interpolation and Boltzmann transport, 3 runs (20 atoms, 30 bands): from 28 s (566 irreducible k-points) to 32 s (1,080 irreducible k-points) on 4 vCPUs (AMD EPYC), summing to 90 s.", "BoltzTraP2, band interpolation and search for valleys (20 atoms, 30 bands, 305 irreducible k-points): 3 s on 4 vCPUs (AMD EPYC).", "Together these used 8.3 vCPU-hours."]}}